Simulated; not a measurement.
{"formula": "CsCdPO4", "space_group": "P2_1", "property": "orbital make-up of the electronic states", "method": {"name": "r²SCAN, with Löwdin's projections of the states", "program": "our DFT code", "known_error": "In our tests on 61 crystals, our DFT code and VASP agreed within 0.05 eV on a centre and 1 point on a share nine times in ten, but another choice of orbitals often changes a share by 10 to 60% of itself, and typically moves a centre by 0.1 eV, or by 0.3 for an early metal's d and 0.7 for a metal's p."}, "notes": ["Our DFT code projects the states on free atoms' orbitals, made orthogonal by Löwdin's method, and our own script averages over energy, so counts and shares are approximate.", "A shell's centre is the mean energy of the middle 80% of its filled states, over all its element's atoms, and its marks are the means around their 10% and 90% points. Its count includes its share of the bonds, so a formally empty shell has one too.", "What a shell has below the lowest energy that is counted, as in the 2s bands of N, O and F, is left out, so its count can be short.", "In our tests against measurement (in arXiv:1505.05245 and arXiv:2007.11150), r²SCAN put the d states of Zn and Cd 1.6 to 3.2 eV too high.", "Energies are from the valence-band top, and states are counted down to −12 eV, or −17 for Cs 5p and Cd 4d. A shell may have gaps between its marks, so its centre is a mean and needn't be a level. Weight in a distant band can pull a mark far out, and the centre too.", "The shares of the highest filled and the lowest empty state are means over any states that are degenerate with them. Those within 0.3 eV can differ, since a flatter band nearby can outweigh that state.", "The empty d shell of Cs isn't projected on, so the other atoms' shares take in part of that weight.", "These states are calculated without spin–orbit coupling, which would split Cs 5p.", "The remaining notes are on the crystal's structure and ground state.", "The gap in r²SCAN is typically 20 to 30% too narrow, by our tests."], "caution": "Some of these results are doubtful; see the notes after them.", "structure": {"cell": {"a": 9.136, "b": 5.669, "c": 9.546, "beta": 90.18}, "sites": [["Cs", "2a", 0.1807, 0, 0.4847], ["Cs", "2a", 0.3219, 0.9569, 0.9844], ["Cd", "2a", 0.0949, 0.4502, 0.1628], ["Cd", "2a", 0.4272, 0.5101, 0.6584], ["P", "2a", 0.1019, 0.4498, 0.8109], ["P", "2a", 0.4159, 0.4709, 0.3068], ["O", "2a", 0.0486, 0.0736, 0.1833], ["O", "2a", 0.079, 0.1863, 0.774], ["O", "2a", 0.1826, 0.4722, 0.9528], ["O", "2a", 0.1954, 0.5659, 0.6951], ["O", "2a", 0.2512, 0.5163, 0.3322], ["O", "2a", 0.4375, 0.2558, 0.2095], ["O", "2a", 0.4887, 0.6892, 0.2418], ["O", "2a", 0.4911, 0.3994, 0.4472]], "relaxed_in": "r²SCAN", "starting_structure": "a measured one from the Crystallography Open Database"}, "values": {"filled_shells": {"Cs 5p": {"electrons_per_atom": 6.0, "centre_eV": -6.29, "lower_mark_eV": -6.9, "upper_mark_eV": -5.0}, "Cd 4d": {"electrons_per_atom": 9.9, "centre_eV": -6.39, "lower_mark_eV": -7.2, "upper_mark_eV": -4.2}, "P 3p": {"electrons_per_atom": 1.1, "centre_eV": -4.63, "lower_mark_eV": -6.9, "upper_mark_eV": -2.6}, "O 2p": {"electrons_per_atom": 5.1, "centre_eV": -2.47, "lower_mark_eV": -6.3, "upper_mark_eV": -0.4}}, "shares_within_0.3_eV_of_the_valence_band_top_percent": {"O 2p": 95, "Cd 4d": 3, "the rest": 2}, "shares_within_0.3_eV_of_the_conduction_band_bottom_percent": {"O 2p": 8, "the rest": 91}, "shares_of_the_highest_filled_state_percent": {"O 2p": 93, "Cd 4d": 5, "the rest": 2}, "shares_of_the_lowest_empty_state_percent": {"O 2p": 7, "the rest": 93}}, "ground_state": {"method": "r²SCAN", "program": "our DFT code", "energy_above_hull_meV_per_atom": 0, "magnetic_order": "none"}, "notes_on_the_results": {"notes": ["The highest energy at which Cs 5p holds most of the states is −5.78 eV, with no empty range between that and the next filled states.", "The rest of the states lies in shells that aren't named, such as most elements' outer s, or in no orbital, as between the atoms. At the conduction-band bottom it is so large that the named shells are a poor description. Most metals' empty p shells aren't projected on, so their neighbours' counts and shares take in part of that weight."]}, "run_times": {"this_property": ["Our DFT code, r²SCAN single point with density of states (28 atoms, 45 k-points, 360-point k-mesh for the density of states): 2.0 min on 16 vCPUs (AMD EPYC)."]}}